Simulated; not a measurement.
{"subject": "A step of wet etching: the Cd–Te bond of Cd(OH)(H₂O)₂–TeH, attacked in water by OH⁻, with 3 further water molecules", "context": "The cluster is a free molecule that stands for one site of CdTe, with no lattice to hold it. A metal starts with at most four neighbours here, fewer than it has in many solids, and so may react far more easily than its film. Its levels include its uptake of water, which is taken to be fast, so they aren't like for like with a nonmetal's. It can take up only the case's own few waters, which it shares with any second metal, so it may still have too few. The etchant is met in TMAH, KOH and ammonia baths. Clusters and etchants are crossed systematically, so this needn't be a workable etch, and one step's rate isn't a film's etch rate.", "cluster_smiles": "[OH][Cd:1](<-[OH2])(<-[OH2])[TeH:2]", "etchant_smiles": "[OH-:3]", "numbered_atoms": "1 is the centre, 2 leaves it, and 3 or an atom like it attacks. Protons on N, O, S and halogens are free to move, so the names are of the starting forms.", "total_charge": -1, "method": {"search": "A learned potential (OrbMol-v2), with a correction for the solvent that we fitted to DFT, searched at random for the complexes, intermediates and saddles, with protons passing directly or by way of the other molecules. It kept only paths on which the named etchant breaks the named bond, though a water may bind the centre too, and which leave the cluster's other bonds whole. So an attack by another of the molecules, on another bond or on a capping group may be faster. Most of that search ran on a quicker network that we taught to copy the potential, which then refined the lowest. A second search tried more of the waters on each metal, and other ways of sharing them and their protons, at the minima and saddles of the likelier paths, and a third did so again at those that then seemed to decide the barrier. DFT converged those that seemed clearly lower, and ωB97M-V chose among them. B3LYP-D4 binds each of a metal's ligands about 10 kJ/mol more weakly than ωB97M-V. That, and its liking for H₃O⁺, were then allowed for in choosing those forms, the paths and the side wells. All structures are closed shells, so no path by way of radicals, or of the solid's own electrons and holes, was searched.", "structures_and_vibrations": "B3LYP-D4 in PySCF, in a C-PCM continuum of water with SMD's radii (but at least 2 Å for metals), then converged the lowest candidates, followed each saddle downhill to both its ends by relaxations in short steps, and gave the vibrations, by differences of its forces. Its basis is def2-SVP on H to F, and def2-TZVP on heavier atoms without the main groups' f functions, with diffuse functions on N, chalcogens and halogens. Every structure, vibration and energy here is from DFT or beyond. ", "energies": "Final energies are single points by PySCF, in the def2-TZVPD basis with density fitting, in SMD's continuum of water at 25 °C, with SMD18's radii for Br and I and at least 2 Å for each metal. Elements past Kr have def2's scalar-relativistic core potentials, and there is no other relativity, no spin–orbit coupling and no counterpoise correction. The second continuum is C-PCM, with 1.2 times the van der Waals radii (1.32 Å for H, and at least 2.4 Å for metals) and no surface tensions. The values in a vacuum are on the same structures. There most ions with two or more negative charges don't bind their last electrons, which only the basis holds in. CCSD(T) is a composite estimate of its basis limit in a vacuum, with ωB97M-V's solvation energy added: Hartree–Fock in quadruple zeta, MP2's correlation extrapolated from triple and quadruple zeta (both by PySCF), and Psi4's DLPNO-CCSD(T) less its local MP2 in triple zeta, with its normal cut-offs, but for a tight one on pairs and looser ones on triples. The bases are jun-cc-pV(n+d)Z for H, B to F and Al to Cl, cc-pwCVnZ for the d block, and aug-cc-pwCVnZ less its highest diffuse shell for the heavier p block, with core potentials from Cu on. The d block's outer cores and the heavier p block's d shells are correlated, and other cores are frozen. On 14 small reactions of ours, the local approximation was 0.014 eV (0.6% of their mean size) from canonical CCSD(T) on average, and at most 0.04 eV (3%), and bound every complex a little too weakly.", "charges_and_bond_orders": "Charges, Wiberg's bond orders (both in intrinsic atomic orbitals) and frontier levels are ωB97M-V's in SMD. Atoms are numbered by their lines in that point's own structure, and angles are in degrees.", "free_energies": "A free energy adds to each method's energy the zero-point and thermal terms of a rigid rotor and harmonic oscillator, with Grimme's free-rotor entropy for soft modes, at 1 mol/L. Each state is the lowest arrangement that was found for it, with no symmetry number or entropy of conformers, so values are for one bond. Changes of conformer and of hydrogen bonds, the moves of protons away from an intermediate's centre or within the reactants' and products' complexes, and a metal's uptake of water are all taken to be fast.", "barriers_and_rates": "The barrier is the largest rise in free energy along the path, from the separate reactants, their complex, or any intermediate that is reached before that rise's top. B3LYP-D4, with estimated thermal terms, judges which minima off the path are so reached. But where such a minimum seemed deep enough to raise the barrier, and its way in lay within about 30 kJ/mol of that top, ωB97M-V at 25 °C settles it for all methods. Every method's barrier is along the path that is lowest by ωB97M-V, which needn't be its own lowest. Rates are Eyring's, with no tunnelling or recrossing. The continuum is that of pure water at 25 °C at every temperature, which is a rough stand-in for a hot or concentrated bath, and its own entropy is counted in the energy. Bringing molecules together costs a gas's entropy here, so a barrier from the separate reactants probably grows too fast with temperature, by roughly 15 kJ/mol in 100 K, and these rates give no reliable activation energy."}, "known_errors": "These calculations missed their check against measurements, in every method. On 31 measured rates of molecules in water, ωB97M-V's barriers are 13 kJ/mol (17%) off on average, which is over a hundredfold in rate. It orders 49 of 53 clearly different pairs of molecules' rates rightly, but its differences are about as far off as the measured ones are large. Against 19 etch rates of Si, Ge and their compounds, each taken as one site's barrier, it's 27 kJ/mol (30%) off, and orders only 16 of 21 clear pairs rightly, so it doesn't predict selectivities. Its 22 activation energies are 30 kJ/mol (51%) too low on average. No molecule tested an oxidation, fluoride's attack on Si, or any bond of Si or Ge but Si–O, and nothing tested HfO₂, ZrO₂, a low-k film or any III–V compound but AlN. For metals, ωB97M-V's barriers are 15 kJ/mol (29%) too low on average for eight exchanges on dissolved Al and Ga. Against nine etch rates of metals' oxides they are 44 (54%) too low, and order only 8 of 14 clear pairs rightly. Water's own path also runs in such a bath, so a barrier above water's doesn't mean that this etchant slows the step. In our own tests, three new searches in place of the one, with an earlier and less thorough way of following them up, moved 102 barriers by 4 kJ/mol (6%) on average, 13 of them by over 10, and by at most 26. Converging and vibrating the structures again in a triple-zeta basis on every atom moved 21 smaller cases' barriers by 1.2 kJ/mol (1.4%) on average, and by at most 4. The forces leave out the grid's response. Adding it, on a finer grid, moved 34 structures' free energies by 0.3 kJ/mol on average (0.4% of a typical barrier), and by at most 3.", "separate_reactants": {"about": "The zero of every level is the cluster alone at 1 mol/L, and the etchant together with its waters at 1 mol/L, each in the continuum. Its metal has taken up no more water there, so the other levels include any that it then binds.", "cluster": {"centre": "Cd2", "centre's_charge": 1.39, "centre's_neighbours": [{"atoms": "Cd2–Te5", "group": "TeH, which leaves", "length_ang": 2.72, "bond_order": 0.5, "charge": -0.61}, {"atoms": "Cd2–O1", "group": "OH₂", "length_ang": 2.424, "bond_order": 0.06, "charge": -0.82, "hydrogen_bonds_accepted": 0, "angle_from_the_leaving_atom": 108}, {"atoms": "Cd2–O3", "group": "OH₂", "length_ang": 2.43, "bond_order": 0.06, "charge": -0.82, "hydrogen_bonds_accepted": 0, "angle_from_the_leaving_atom": 108}, {"atoms": "Cd2–O4", "group": "OH", "length_ang": 2.118, "bond_order": 0.23, "charge": -1.2, "hydrogen_bonds_accepted": 0, "angle_from_the_leaving_atom": 150}], "highest_filled_eV": -8.084, "lowest_empty_eV": 0.487, "imaginary_modes_counted_as_real_per_cm": ["129i", "20i"]}, "etchant_with_its_waters": {"molecules": "OH⁻ + 3 H₂O", "highest_filled_eV": -9.85}}, "mechanism": "hydrolysis, in which the metal's uptake of water isn't counted as a step of its own", "lowest_path_found": [{"point": "the reactants' complex", "molecules": "CdTeH₅O₃⁻ + 4 H₂O", "free_energy_at_25_C_kJ_per_mol": {"ωB97M-V": -17.4, "PBE0-D3(BJ)": -21.1, "r²SCAN-D4": -27.9, "LC-ωPBE-D3(BJ)": -11.0, "ωB97M-V in C-PCM": -45.6}, "energy_without_thermal_terms_by_ωB97M-V_kJ_per_mol": -111.9, "centre": "Cd2", "centre's_charge": 1.4, "centre's_neighbours": [{"atoms": "Cd2–Te5", "group": "TeH, which leaves", "length_ang": 2.751, "bond_order": 0.46, "charge": -0.65}, {"atoms": "Cd2–O1", "group": "OH", "length_ang": 2.219, "bond_order": 0.16, "charge": -1.04, "hydrogen_bonds_accepted": 2, "angle_from_the_leaving_atom": 125}, {"atoms": "Cd2–O3", "group": "OH₂", "length_ang": 2.431, "bond_order": 0.07, "charge": -0.86, "hydrogen_bonds_accepted": 0, "angle_from_the_leaving_atom": 111}, {"atoms": "Cd2–O4", "group": "OH", "length_ang": 2.208, "bond_order": 0.16, "charge": -1.06, "hydrogen_bonds_accepted": 2, "angle_from_the_leaving_atom": 126}]}, {"point": "saddle 1", "what": "Between the two ends of its descents, Cd2–Te5 breaks.", "unstable_mode_per_cm": "42i", "that_mode_mostly_changes": ["Cd2–Te5"], "free_energy_at_25_C_kJ_per_mol": {"ωB97M-V": 38.6, "PBE0-D3(BJ)": 37.3, "r²SCAN-D4": 32.4, "LC-ωPBE-D3(BJ)": 41.5, "ωB97M-V in C-PCM": 23.1}, "energy_without_thermal_terms_by_ωB97M-V_kJ_per_mol": -45.4, "centre": "Cd2", "centre's_charge": 1.53, "centre's_neighbours": [{"atoms": "Cd2–Te5", "group": "TeH, which leaves", "length_ang": 3.875, "bond_order": 0.04, "charge": -0.77}, {"atoms": "Cd2–O1", "group": "OH", "length_ang": 2.126, "bond_order": 0.26, "charge": -1.1, "hydrogen_bonds_accepted": 1, "angle_from_the_leaving_atom": 103}, {"atoms": "Cd2–O3", "group": "OH₂", "length_ang": 2.368, "bond_order": 0.1, "charge": -0.84, "hydrogen_bonds_accepted": 0, "angle_from_the_leaving_atom": 64}, {"atoms": "Cd2–O4", "group": "OH", "length_ang": 2.164, "bond_order": 0.22, "charge": -1.01, "hydrogen_bonds_accepted": 2, "angle_from_the_leaving_atom": 113}, {"atoms": "Cd2–O6", "group": "OH₂", "length_ang": 2.376, "bond_order": 0.09, "charge": -0.84, "hydrogen_bonds_accepted": 0, "angle_from_the_leaving_atom": 65}]}, {"point": "the products' complex", "molecules": "CdH₆O₄ + TeH⁻ + 3 H₂O", "free_energy_at_25_C_kJ_per_mol": {"ωB97M-V": 33.0, "PBE0-D3(BJ)": 31.7, "r²SCAN-D4": 28.2, "LC-ωPBE-D3(BJ)": 34.6, "ωB97M-V in C-PCM": 18.9}, "energy_without_thermal_terms_by_ωB97M-V_kJ_per_mol": -49.1, "centre": "Cd2", "centre's_charge": 1.54, "centre's_neighbours": [{"atoms": "Cd2–Te5", "group": "TeH, which leaves", "length_ang": 4.623, "bond_order": 0, "charge": -0.78}, {"atoms": "Cd2–O1", "group": "OH", "length_ang": 2.113, "bond_order": 0.28, "charge": -1.09, "hydrogen_bonds_accepted": 1}, {"atoms": "Cd2–O3", "group": "OH₂", "length_ang": 2.36, "bond_order": 0.09, "charge": -0.85, "hydrogen_bonds_accepted": 0}, {"atoms": "Cd2–O4", "group": "OH", "length_ang": 2.144, "bond_order": 0.24, "charge": -1.01, "hydrogen_bonds_accepted": 2}, {"atoms": "Cd2–O9", "group": "OH₂", "length_ang": 2.351, "bond_order": 0.09, "charge": -0.85, "hydrogen_bonds_accepted": 0}]}], "barrier": {"at_25_C_kJ_per_mol": {"ωB97M-V": 56.0, "PBE0-D3(BJ)": 58.4, "r²SCAN-D4": 60.3, "LC-ωPBE-D3(BJ)": 52.5, "ωB97M-V in C-PCM": 68.7}, "range_over_the_methods_kJ_per_mol": 16.2, "that_range_as_percent_of_ωB97M-V's_barrier": 29, "by_ωB97M-V_it_runs": "from the reactants' complex to saddle 1", "its_parts_by_ωB97M-V_kJ_per_mol": {"energy_in_a_vacuum": 109.3, "the_continuum": -42.8, "zero_point_energy": -6.5, "thermal_enthalpy": 1.8, "minus_T_times_entropy": -5.9}, "the_same_rise_by_the_structures'_B3LYP-D4_kJ_per_mol": 62.7}, "rates": [{"celsius": 25, "barrier_by_ωB97M-V_kJ_per_mol": 56.0, "log10_of_the_rate_per_second_with_1_mol_per_L_of_etchant": {"ωB97M-V": 3.0, "PBE0-D3(BJ)": 2.6, "r²SCAN-D4": 2.2, "LC-ωPBE-D3(BJ)": 3.6, "ωB97M-V in C-PCM": 0.8}}, {"celsius": 80, "barrier_by_ωB97M-V_kJ_per_mol": 55.2, "log10_of_the_rate_per_second_with_1_mol_per_L_of_etchant": {"ωB97M-V": 4.7, "PBE0-D3(BJ)": 4.3, "r²SCAN-D4": 4.1, "LC-ωPBE-D3(BJ)": 4.9, "ωB97M-V in C-PCM": 2.8}}], "net_reaction": {"about": "That bond's reaction with the neutral reagent, between separate molecules in the continuum with no explicit water, each at 1 mol/L but for water, which is pure. Against eight measured equilibria, ωB97M-V's net reactions are 28 kJ/mol (109%) too favourable for the four in which HF replaces a borate's OH, and 6 (47%) off on average for the rest.", "smiles": "O + [OH][Cd](<-[OH2])(<-[OH2])[TeH] >> [OH][Cd]([OH])(<-[OH2])<-[OH2] + [TeH2]", "free_energy_at_25_C_kJ_per_mol": {"ωB97M-V": 99.8, "PBE0-D3(BJ)": 109.5, "r²SCAN-D4": 99.2, "LC-ωPBE-D3(BJ)": 100.2, "CCSD(T)": 100.5, "ωB97M-V in C-PCM": 108.7}, "energy_without_thermal_terms_by_ωB97M-V_kJ_per_mol": 127.2}, "starts_in_the_search": 9882, "doubts": ["Some of these results are doubtful; see the notes after them."], "series": ["Cd(OH)(H₂O)₂ bound to a chalcogen, in which what changes is the group that leaves", "Cd(OH)(H₂O)₂–TeH with each etchant"], "structures_ang": {"the separate cluster": ["O 1.223 1.472 0.033", "Cd -0.335 -0.286 0.630", "O -0.060 -0.967 -1.686", "O 1.153 -1.605 1.361", "Te -2.796 0.845 0.886", "H 2.083 1.330 0.463", "H -0.925 -1.140 -2.092", "H 0.412 -1.815 -1.740", "H 0.912 2.325 0.378", "H 0.838 -2.005 2.184", "H -2.505 1.846 -0.415"], "the reactants' complex": ["O 0.036 -0.773 1.676", "Cd 1.336 0.835 0.873", "O -0.546 1.990 -0.144", "O 1.940 -0.064 -1.051", "Te 2.848 2.543 2.411", "O -1.705 -1.342 -1.614", "O -2.247 0.037 0.782", "O -0.059 0.774 -2.567", "O 0.623 -2.328 -0.446", "H 0.196 -0.906 2.621", "H -1.301 1.455 0.197", "H -0.450 1.692 -1.084", "H 2.880 0.076 -1.232", "H -2.062 -0.878 -0.826", "H 2.121 2.023 3.819", "H -0.898 -1.790 -1.259", "H -2.971 0.019 1.424", "H -1.419 -0.322 1.255", "H -0.698 0.050 -2.380", "H 0.775 0.467 -2.099", "H 1.223 -1.613 -0.792", "H 0.376 -1.944 0.437"], "saddle 1": ["O -1.736 -2.061 -1.403", "Cd -0.223 -1.011 -0.339", "O -1.100 -0.706 1.840", "O 1.827 -1.087 0.347", "Te -1.904 2.405 0.382", "O 0.206 0.691 -1.941", "O -3.181 0.008 -2.283", "O 1.404 -0.731 2.920", "O 2.735 1.001 -0.980", "H -2.229 -2.607 -0.772", "H -0.276 -0.630 2.388", "H -1.436 0.214 1.736", "H 2.242 -1.927 0.099", "H -0.395 1.388 -1.602", "H -0.341 2.928 0.658", "H 1.120 0.980 -1.684", "H -2.672 -0.789 -1.951", "H -2.814 0.745 -1.764", "H 1.763 0.135 3.163", "H 1.677 -0.875 1.960", "H 2.486 0.200 -0.423", "H 2.847 1.729 -0.350"], "the products' complex": ["O 1.640 -2.022 -1.668", "Cd 1.007 -0.888 -0.002", "O -1.329 -1.198 0.119", "O 1.242 -0.321 2.052", "Te -2.447 1.642 -1.748", "O 1.420 2.292 1.657", "O -1.274 -0.658 2.800", "O -0.141 -1.102 -3.458", "O 1.005 1.301 -0.859", "H 1.514 -2.962 -1.467", "H -1.517 -0.975 1.066", "H -1.733 -0.471 -0.413", "H 1.961 -0.800 2.489", "H 0.650 2.704 2.076", "H -2.511 1.051 -3.309", "H 1.383 1.325 1.926", "H -1.615 0.207 3.073", "H -0.294 -0.517 2.637", "H -0.666 -0.456 -2.956", "H 0.513 -1.470 -2.797", "H 1.101 1.842 -0.033", "H 0.090 1.475 -1.186"]}, "notes_on_the_results": {"doubts": ["For the separate cluster: a further imaginary mode of 129i cm⁻¹ remained, though it was pushed along that mode and relaxed again."]}, "run_times": ["search by a learned potential (OrbMol-v2) plus a model of solvation, 7 runs (11 to 22 atoms): 84 to 1,143 s each on 16 vCPUs (AMD EPYC, Intel Xeon).", "convergence of saddles, with the descents to their ends, by B3LYP-D4 in C-PCM water, in PySCF (22 atoms): 542 s on 8 vCPUs (AMD EPYC).", "relaxation of the lowest candidates by B3LYP-D4 in C-PCM water, in PySCF, 2 runs (22 atoms): 347 to 453 s each on 8 vCPUs (AMD EPYC).", "vibrations by B3LYP-D4 in C-PCM water, in PySCF, 3 runs (22 atoms): 522 to 735 s each on 16 vCPUs (AMD EPYC).", "def2-TZVPD single points in PySCF, in four functionals in SMD water, and in ωB97M-V also in C-PCM and a vacuum, 8 runs (3 to 22 atoms): 14 to 838 s each on 4 vCPUs (AMD EPYC, Intel Xeon).", "relaxation of the lowest candidates by B3LYP-D4 in C-PCM water, in PySCF, 6 runs (3 to 11 atoms): 14 to 243 s each on 4 vCPUs (AMD EPYC).", "vibrations by B3LYP-D4 in C-PCM water, in PySCF, 5 runs (3 to 11 atoms): 7 to 253 s each on 4 vCPUs (AMD EPYC).", "search by a learned potential (OrbMol-v2) plus a model of solvation, 2 runs (3 atoms): 10 to 13 s each on 4 vCPUs (AMD EPYC)."]}